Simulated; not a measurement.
{"formula": "Ti2AlSn", "space_group": "P4/mmm", "property": "orbital make-up of the electronic states", "method": {"name": "r²SCAN, with Löwdin's projections of the states", "program": "our DFT code", "known_error": "In our tests on 61 crystals, our DFT code and VASP agreed within 0.05 eV on a centre and 1 point on a share nine times in ten, but another choice of orbitals often changes a share by 10 to 60% of itself, and typically moves a centre by 0.1 eV, or by 0.3 for an early metal's d and 0.7 for a metal's p."}, "notes": ["Our DFT code projects the states on free atoms' orbitals, made orthogonal by Löwdin's method, and our own script averages over energy, so counts and shares are approximate.", "A shell's centre is the mean energy of the middle 80% of its filled states, over all its element's atoms, and its marks are the means around their 10% and 90% points. Its count includes its share of the bonds, so a formally empty shell has one too.", "Energies are from the Fermi level, and states are counted down to −17 eV. A shell may have gaps between its marks, so its centre is a mean and needn't be a level. Weight in a distant band can pull a mark far out, and the centre too.", "Densities of states are of both spins, and are converged to about 5%, except beside narrow peaks and in dips. Those at the Fermi level are averaged over about 0.1 eV, so beside a steep edge they take in its tail.", "The rest of the states lies in shells that aren't named, such as most elements' outer s, or in no orbital, as between the atoms. Most metals' empty p shells aren't projected on, so their neighbours' counts and shares take in part of that weight.", "These states are calculated without spin–orbit coupling, which would split Sn 5p."], "caution": "The crystal's structure or ground state is in some doubt; see the notes after the results.", "values": {"filled_shells": {"Ti 3d": {"electrons_per_atom": 3.0, "centre_eV": -1.5, "lower_mark_eV": -4.2, "upper_mark_eV": -0.3}, "Al 3p": {"electrons_per_atom": 2.4, "centre_eV": -3.55, "lower_mark_eV": -8.7, "upper_mark_eV": -1.1}, "Sn 5s": {"electrons_per_atom": 1.2, "centre_eV": -8.6, "lower_mark_eV": -10.3, "upper_mark_eV": -4.5}, "Sn 5p": {"electrons_per_atom": 3.0, "centre_eV": -3.8, "lower_mark_eV": -6.7, "upper_mark_eV": -1.7}}, "states_at_the_fermi_level_per_eV_per_atom": 0.59, "mean_states_per_eV_per_atom_in_ranges_from_the_fermi_level": {"−1.5 to 0 eV": 0.71, "−0.3 to 0 eV": 0.54, "0 to 0.3 eV": 0.57, "0 to 1.5 eV": 0.87}, "shares_at_the_fermi_level_percent": {"Ti 3d": 81, "Al 3p": 5, "Sn 5p": 5, "Sn 5s": 1, "the rest": 8}, "states_at_the_fermi_level_per_eV_per_atom_of_its_element": {"Ti 3d": 0.96, "Al 3p": 0.12, "Sn 5s": 0.015, "Sn 5p": 0.11}}, "structure": {"cell": {"a": 4.098, "c": 4.166}, "sites": [["Ti", "2e", 0, 0.5, 0.5], ["Al", "1a", 0, 0, 0], ["Sn", "1c", 0.5, 0.5, 0]], "relaxed_in": "r²SCAN", "starting_structure": "a calculated one from the Alexandria database"}, "ground_state": {"method": "r²SCAN", "program": "our DFT code", "energy_above_hull_meV_per_atom": 75, "magnetic_order": "antiferromagnetic", "kind_of_order_is_decided_in_this_method": false}, "notes_on_the_results": {"notes": ["Within 1.5 eV of the Fermi level the density of states, per eV and atom and averaged over about 0.1 eV, is highest (1.27) at +1.15 eV. Within 1.5 eV of the Fermi level it is lowest (0.28) at −1.40 eV.", "The remaining notes are on the crystal's structure and ground state.", "The magnetic order is undecided, since the lowest states are too close to rank with confidence. Only some starts reach its moments, and DFT often gives such a metal moments that the real one lacks, so this one's may not be real."]}, "run_times": {"this_property": ["Our DFT code, r²SCAN single point with density of states (8 atoms, 405 k-points, 2,048-point k-mesh for the density of states, spin-polarised): 24 s on 16 vCPUs (Intel Xeon)."]}}